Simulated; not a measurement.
{"formula": "Ca5Ag4", "space_group": "C2/m", "property": "electric field gradients and quadrupole couplings", "method": {"name": "r²SCAN", "program": "dft", "known_error": "In our tests on 74 crystals, 83 quadrupole couplings of various elements lay typically 10% from the measured ones, and within 25% four times in five, though small ones can be far off."}, "notes": ["The gradients are for atoms at rest. Vzz is the tensor's principal value of largest size. A coupling is the size of eQVzz/h, for the isotope's tabulated quadrupole moment Q (Stone, IAEA, INDC(NDS)-0833, 2021). A site's number counts its element's sites in the structure's order."], "caution": "Some of these results are doubtful; see the notes after them.", "values": {"sites": {"Ca1": {"Vzz_1e21_V_per_m2": 3.32, "asymmetry": 0.15, "Vzz_axis": "at 84° to its shortest bond (to Ag)", "isotope": "43Ca", "quadrupole_coupling_size_MHz": 3.28, "highest_NQR_line_MHz": 0.701}, "Ca2": {"Vzz_1e21_V_per_m2": 0.43, "asymmetry": 0.59, "Vzz_axis": "along a (towards a neighbouring Ag)", "isotope": "43Ca", "quadrupole_coupling_size_MHz": 0.423, "highest_NQR_line_MHz": 0.087}, "Ca3": {"Vzz_1e21_V_per_m2": 0.81, "asymmetry": 0.26, "Vzz_axis": "along c", "isotope": "43Ca", "quadrupole_coupling_size_MHz": 0.797, "highest_NQR_line_MHz": 0.17}, "Ag1": {"Vzz_1e21_V_per_m2": 4.52, "asymmetry": 0.82}, "Ag2": {"Vzz_1e21_V_per_m2": -4.01, "asymmetry": 0.96}}}, "structure": {"cell": {"a": 11.35, "b": 4.143, "c": 11.481, "beta": 106.83}, "sites": [["Ca", "2a", 0, 0, 0], ["Ca", "4i", 0.111, 0, 0.3947], ["Ca", "4i", 0.2299, 0, 0.8132], ["Ag", "4i", 0.3947, 0, 0.3957], ["Ag", "4i", 0.481, 0, 0.1888]], "relaxed_in": "r²SCAN", "starting_structure": "a calculated one from the Alexandria database"}, "ground_state": {"method": "r²SCAN", "program": "dft", "energy_above_hull_meV_per_atom": 29, "magnetic_order": "none"}, "notes_on_the_results": {"notes": ["At Ca2, a coarser mesh of k-points changes the gradient by 5%.", "At Ag1 and Ag2, a coarser mesh of k-points may change the gradient by up to a quarter, or by 0.04 × 10²¹ V/m² where it is small.", "Where the asymmetry is near 1, Vzz's sign and axis say little.", "The remaining notes are on the crystal's structure and ground state.", "Another structure of this formula, one built by analogy with a form of Ca₅Au₄, in space group P2_1/c, lies 17 meV per atom below the crystal."]}, "run_times": {"this_property": ["r²SCAN single point with electric field gradients, 2 runs (9 atoms): 17 s (864 k-points) and 27 s (1,600 k-points) on 16 vCPUs (AMD EPYC)."]}}